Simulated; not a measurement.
{"formula": "Ca2LuRuO6", "space_group": "C2/m", "property": "relaxed structure and formation energy", "method": {"name": "r²SCAN", "program": "dft", "known_error": "On oxides and halides in our tests, it missed measured formation enthalpies by 0.07 eV per atom and volumes by 1% on average. Its competing phases and elements may have used any of our builds. Put on one zero, their energies agreed within 0.13 meV per atom in nine of ten, but about one magnetic run in fifty ended in another state."}, "notes": ["A learned potential took the relaxation's first steps, and DFT finished it. No distortion of lower symmetry was looked for, except any that an order of spins or orbitals brings, so the crystal may be unstable against one.", "The hull is built from a list of measured and predicted phases of these elements, in the same method. Most of those were relaxed by a learned potential and then loosely by DFT, which in a few left the potential's cell as it was.", "In our tests the cohesive energies of 22 transition metals missed by 0.4 eV per atom on average, and a compound carries its elements' errors in proportion.", "A label such as O1 counts that element's sites, in the structure's order.", "The formation energy is relative to fcc Ca, hcp Lu (ferromagnetic in r²SCAN, unlike the real metal; the moments lower that metal by about 25 meV per Lu atom), hcp Ru and O₂ molecules.", "Its gap is called direct or indirect in the zone of the magnetic cell, which is twice as large as the crystal's primitive cell and folds its bands.", "The calculation leaves out spin–orbit coupling, which is strong on Ru, and can change or remove the moments, and with them the order and any gap.", "r²SCAN can choose the wrong magnetic order, or give one to a crystal that really has none."], "caution": "Some of these results are doubtful; see the notes after them.", "structure": {"cell": {"a": 9.601, "b": 5.647, "c": 5.627, "beta": 124.39}, "sites": [["Ca", "4i", 0.247, 0, 0.7229], ["Lu", "2a", 0, 0, 0], ["Ru", "2d", 0, 0.5, 0.5], ["O", "4i", 0.2673, 0, 0.1566], ["O", "8j", 0.0623, 0.2598, 0.3277]], "relaxed_in": "r²SCAN", "before_relaxation": {"source": "a calculated one, made by putting other elements into a structure from the Materials Project or the Crystallography Open Database and relaxing it with the learned potential PET-OMat", "space_group": "C2/m", "cell": {"a": 9.656, "b": 5.69, "c": 5.656, "beta": 124.43}, "sites": [["Ca", "4i", 0.2473, 0, 0.7228], ["Lu", "2a", 0, 0, 0], ["Ru", "2d", 0, 0.5, 0.5], ["O", "4i", 0.2663, 0, 0.1568], ["O", "8j", 0.0611, 0.2592, 0.3253]]}}, "values": {"formation_energy_eV_per_atom": -2.718, "energy_above_hull_meV_per_atom": 26, "cohesive_energy_eV_per_atom": 5.9, "band_gap_eV": 1.1, "gap_is_direct": false, "least_direct_gap_eV": 1.24, "density_g_per_cm3": 5.97, "volume_Å3_per_atom": 12.59, "magnetic_order": "antiferromagnetic", "kind_of_order_is_decided_in_this_method": true, "net_moment_μB_per_formula_unit": 0.0, "dimensions_of_bonding": 3, "is_polar": false, "nearest_neighbours_Å": {"Ru–O": 1.95, "Lu–O": 2.16, "Ca–O": 2.34}, "neighbours": {"Ca": "7 O (5 at 2.34 to 2.42 and 2 at 2.93 Å) [2 more O at 3.18 Å]", "Lu": "6 O (4 at 2.16 and 2 at 2.19 Å) [LuO₆ octahedron, angles 86 to 94°]", "Ru": "6 O (4 at 1.95 and 2 at 1.96 Å) [RuO₆ octahedron]", "O1": "1 Ru at 1.96 Å, 1 Lu at 2.19 Å and 3 Ca (1 at 2.34 and 2 at 2.93 Å)", "O2": "1 Ru at 1.95 Å, 1 Lu at 2.16 Å and 2 Ca at 2.41 and 2.42 Å"}, "shortest_distances_of_other_pairs_Å": {"Ca–Ru": 3.3, "Ca–Lu": 3.36, "Ca–Ca": 3.8, "Lu–Ru": 3.96}, "lowest_mixture_of_other_formulas": [{"formula": "Ca4Ru2O9", "space_group": "P2_1/c", "share_of_atoms": 0.75, "formation_energy_eV_per_atom": -2.36, "structure_is_by_analogy": true}, {"formula": "Lu2O3", "space_group": "Ia-3", "share_of_atoms": 0.25, "formation_energy_eV_per_atom": -3.86, "structure_is_from": "the Materials Project"}], "energy_above_that_mixture_meV_per_atom": 17}, "notes_on_the_results": {"notes": ["Through its 7 O, Ca shares edges with 4 Ca, 3 Lu and 3 Ru, and corners with 2 Ca, 1 Lu and 1 Ru. Through its 6 O, Lu shares edges with 6 Ca, and corners with 2 Ca and 6 Ru. Through its 6 O, Ru shares edges with 6 Ca, and corners with 2 Ca and 6 Lu.", "The crystal lies 26 meV per atom above another structure of this formula, one from OQMD in space group P2_1/c. That structure has a formation energy of −2.744 eV per atom and 12.4 Å³ per atom, and is listed with 20 atoms in its primitive cell. On its own mesh of k-points, that structure's gap is 1.2 eV in r²SCAN (a full calculation may find another magnetic order, and a gap that differs by about 1 eV).", "Without a U, the gap in r²SCAN of a compound with moments on an open d shell can be several times too narrow."]}, "run_times": {"relaxation_and_ground_state": ["The learned potential PET-MAD, first guess at the structure, which DFT may not use (10 atoms): 8 s on 4 vCPUs (AMD EPYC).", "r²SCAN single point, 7 runs (10 atoms): from 8 s (4×4×4 k-mesh, spin-polarised) to 16 s (120 k-points, spin-polarised, light settings) on 4 vCPUs (Intel Xeon), summing to 78 s.", "r²SCAN single point, 9 runs (spin-polarised): from 8 s (20 atoms, 60 k-points, light settings) to 22 s (20 atoms, 150 k-points) on 16 vCPUs (Intel Xeon), summing to 1.9 min.", "r²SCAN relaxation (10 atoms, 144 k-points, spin-polarised, 5 steps): 21 s on 16 vCPUs (Intel Xeon).", "r²SCAN single point with band energies, 2 runs (20 atoms, 150 k-points, spin-polarised): 49 s (bands at 50 k-points) and 94 s (bands at 146 k-points) on 16 vCPUs (Intel Xeon).", "Together these used 81 vCPU-minutes."]}}